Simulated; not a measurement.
{"series": "Binding of L, with a charge of −1, to give Ce(IV) with 3 × L, at a net charge of +1", "what_changes": "the ligand L", "about": "These values are gathered from the members' own records, and the series may have further members that aren't given here. A pair of members is compared in the methods that have both. The methods disagree on it if two put it in opposite orders, each by more than any stated margin, and it's otherwise too close to tell if one is within that margin. Signs are counted likewise. A percentage is null where the mean size is within the margin. Agreement between methods doesn't show that they're right.", "quantities": [{"quantity": "log₁₀ K of binding, with 12 outer waters", "methods_and_checks": ["Single points in def2-TZVPD and SMD water, with any CCSD(T) in a local approximation (DLPNO) and near its basis limit, on B3LYP-D4's structures and vibrations of the lowest forms that a learned potential proposed, at 25 °C. Any CCSD(T) has ωB97M-V's outer waters. All methods share their arrangements, which scatter by about 6 kJ/mol a solute, so small differences between members may be chance. Against 553 binding constants that were measured, or follow from measured constants, ωB97M-V's values with 12 outer waters were 2.5 powers of ten off on average (50% of their mean size), with a mean error of +1.8. The other methods' average misses were: PBE0-D3(BJ) 3.3, r²SCAN-D4 2.9, CCSD(T) 2.5 (on 131). Between like-charged cases that differ only in the ion or the ligand, the 2741 changes were off by 67% of their measured mean size, and 92% of the 1754 of a power of ten or more had the right sign. Within one oxidation state, the 2708 changes were off by 67% of their measured mean size, and 92% of the 1736 of a power of ten or more had the right sign. The check of ωB97M-V, whose marks were 2 powers of ten, 50% and 85%, was missed."], "members": [{"member": "fluoride, as F⁻", "note": "[CeF₂(H₂O)₆]²⁺ + F⁻ ⇌ [CeF₃(H₂O)₅]⁺ + H₂O.", "ωB97M-V": 5.8, "PBE0-D3(BJ)": 5.6, "r²SCAN-D4": 5.7}, {"member": "peroxide, as HO₂⁻", "note": "[Ce(HO₂)₂(H₂O)₅]²⁺ + HO₂⁻ ⇌ [Ce(HO₂)₃(H₂O)₄]⁺ + H₂O.", "ωB97M-V": 8.1, "PBE0-D3(BJ)": 7.7, "r²SCAN-D4": 8.6}], "agreement": {"margin": 0.5, "all methods": {"on_each_member's_sign": {"agree": 2, "disagree": 0}, "on_each_pair's_order": {"agree": 1, "disagree": 0}}, "PBE0-D3(BJ) against ωB97M-V": {"on_each_member's_sign": {"agree": 2, "disagree": 0}, "on_each_pair's_order": {"agree": 1, "disagree": 0}, "mean_difference": -0.3, "mean_absolute_difference_as_percent_of_the_mean_size": 4.3, "mean_absolute_difference_in_changes_between_members_as_percent_of_their_mean_size": 8.7}, "r²SCAN-D4 against ωB97M-V": {"on_each_member's_sign": {"agree": 2, "disagree": 0}, "on_each_pair's_order": {"agree": 1, "disagree": 0}, "mean_difference": 0.2, "mean_absolute_difference_as_percent_of_the_mean_size": 4.3, "mean_absolute_difference_in_changes_between_members_as_percent_of_their_mean_size": 26.1}}}, {"quantity": "log₁₀ K of binding, with no outer waters", "methods_and_checks": ["Single points in def2-TZVPD and SMD water, with any CCSD(T) in a local approximation (DLPNO) and near its basis limit, on B3LYP-D4's structures and vibrations of the lowest forms that a learned potential proposed, at 25 °C. Each species' form was chosen by ωB97M-V, allowing for outer waters, and so needn't be its lowest without them, or in another method. Against 553 binding constants that were measured, or follow from measured constants, ωB97M-V's values with no outer waters were 9.3 powers of ten off on average (185% of their mean size), with a mean error of +9.3. The other methods' average misses were: PBE0-D3(BJ) 10.0, r²SCAN-D4 10.1, LC-ωPBE-D3(BJ) 10.4, CCSD(T) 9.1 (on 188). Between like-charged cases that differ only in the ion or the ligand, the 2741 changes were off by 121% of their measured mean size, and 93% of the 1754 of a power of ten or more had the right sign. Within one oxidation state, the 2708 changes were off by 120% of their measured mean size, and 93% of the 1736 of a power of ten or more had the right sign. The check of ωB97M-V, whose marks were 2 powers of ten, 50% and 85%, was missed."], "members": [{"member": "fluoride, as F⁻", "note": "[CeF₂(H₂O)₇]²⁺ + F⁻ ⇌ [CeF₃(H₂O)₅]⁺ + 2 H₂O.", "ωB97M-V": 25.1, "PBE0-D3(BJ)": 26.2, "r²SCAN-D4": 26.0, "LC-ωPBE-D3(BJ)": 26.1}, {"member": "peroxide, as HO₂⁻", "note": "[Ce(HO₂)₂(H₂O)₅]²⁺ + HO₂⁻ ⇌ [Ce(HO₂)₃(H₂O)₄]⁺ + H₂O.", "ωB97M-V": 19.8, "PBE0-D3(BJ)": 20.0, "r²SCAN-D4": 21.9, "LC-ωPBE-D3(BJ)": 19.0}], "agreement": {"margin": 0.5, "all methods": {"on_each_member's_sign": {"agree": 2, "disagree": 0}, "on_each_pair's_order": {"agree": 1, "disagree": 0}}, "PBE0-D3(BJ) against ωB97M-V": {"on_each_member's_sign": {"agree": 2, "disagree": 0}, "on_each_pair's_order": {"agree": 1, "disagree": 0}, "mean_difference": 0.65, "mean_absolute_difference_as_percent_of_the_mean_size": 2.9, "mean_absolute_difference_in_changes_between_members_as_percent_of_their_mean_size": 17.0}, "r²SCAN-D4 against ωB97M-V": {"on_each_member's_sign": {"agree": 2, "disagree": 0}, "on_each_pair's_order": {"agree": 1, "disagree": 0}, "mean_difference": 1.5, "mean_absolute_difference_as_percent_of_the_mean_size": 6.7, "mean_absolute_difference_in_changes_between_members_as_percent_of_their_mean_size": 22.6}, "LC-ωPBE-D3(BJ) against ωB97M-V": {"on_each_member's_sign": {"agree": 2, "disagree": 0}, "on_each_pair's_order": {"agree": 1, "disagree": 0}, "mean_difference": 0.1, "mean_absolute_difference_as_percent_of_the_mean_size": 4.0, "mean_absolute_difference_in_changes_between_members_as_percent_of_their_mean_size": 34.0}}}, {"quantity": "the product's shortest bond from the centre to that ligand, in Å", "methods_and_checks": ["B3LYP-D4 in C-PCM water, with no outer waters. Each species' form was chosen by ωB97M-V, allowing for outer waters, and so needn't be its lowest without them, or in another method."], "members": [{"member": "fluoride, as F⁻", "note": "In [CeF₃(H₂O)₅]⁺.", "B3LYP-D4": 2.102}, {"member": "peroxide, as HO₂⁻", "note": "In [Ce(HO₂)₃(H₂O)₄]⁺.", "B3LYP-D4": 2.223}]}]}